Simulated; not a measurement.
{"material": "amorphous Zr₇₆Si₁₃Al₁₁ oxide", "family": "amorphous high-κ oxides", "design": {"base": "Zr", "second": "Si", "second_percent": 13, "third": "Al", "third_percent": 11, "fourth": null, "fourth_percent": 0, "nitrogen": 0}, "nominal_atomic_percent": {"Al": 3.74, "O": 66.04, "Si": 4.41, "Zr": 25.81}, "method": "One cell of this glass, which learned potentials quenched from the melt and DFT then relaxed. One cell's values scatter about the glass's. Springs kept the hot anions from pairing. So fast a quench leaves more disorder than a real glass has, and the composition may really crystallise or unmix. VASP then calculated the cells in r²SCAN+rVV10 at one k-point, without spin. A cell counts as relaxed if no force is over 0.15 eV/Å. A learned potential proposes how the ions follow a strain or a field, and directions in which it slides are pinned. That can leave one cell's modulus a fifth too high. The moduli are Voigt's averages, an upper bound. Neighbours are counted within 1.32 times the cation's usual distance to its three nearest anions, and their means are over the cations. The mean bond length averages each kind of bond's median. The formation energy is from the elements' crystals and molecules, whose runs had their own cutoff and k-meshes, with no correction. The electrons' responses are plain r²SCAN's. The spectrum is of independent electrons on a finer mesh, with the empty bands raised by HSE06's shift. Tauc's line is fitted where α is 30,000 to 200,000 per cm, and no gap is given where it ends well below the cells' lowest transitions. The index is at 633 nm, from ε∞ in a finite field, with that spectrum's dispersion.", "check_against_measurements": {"summary": "Against measurements on dense films and bulk glasses of oxides and oxynitrides, this method's mean error, and its root-mean-square error in a change, were: density 1% low and 5% (45 cases); Young's modulus 18% low and 21% (29 cases); index 1% high and 3% (34 cases); dielectric constant κ 3% low and 37% (76 cases); Tauc gap 13% low and 23% (31 cases, and 1 with no value). Over amorphous materials of all sorts, they were 1% high and 2% for 50 bond lengths, and 1% high and 13% for 53 coordination numbers. No formation energy or thermal conductivity was compared.", "properties": {"density": {"bar": "met", "least_change_taken_as_resolved": "12%"}, "Young's modulus": {"bar": "missed, with an error in a change of 21% (23% among films), against a bar of 11% and 64% for predicting no change", "least_change_taken_as_resolved": "26%"}, "refractive index": {"bar": "missed, with an error in a change of 4.1% among films, against a bar of 3.5% and 19% for predicting no change", "least_change_taken_as_resolved": "7%"}, "dielectric constant κ": {"bar": "missed, with an error in a change of 37% (45% among films), against a bar of 15% and 90% for predicting no change", "least_change_taken_as_resolved": "57%"}, "Tauc gap": {"bar": "missed, with an error in a change of 23%, against a bar of 9% and 39% for predicting no change", "least_change_taken_as_resolved": "26%"}, "mean bond length": {"bar": "missed, with an error in a change of 2.7% among films, against a bar of 2% and 22% for predicting no change", "least_change_taken_as_resolved": "4%"}, "mean coordination number": {"bar": "missed, with an error in a change of 13% (15% among films), against a bar of 10% and 69% for predicting no change", "least_change_taken_as_resolved": "17%"}}}, "known_limit": "In the comparison with measurements, five of nine films with much La or Zr had a calculated κ of 1.6 to 1.8 times the measured one, though two of LaLuO₃ had a third too little. So a rise in κ that comes from adding either may not be real.", "atoms_in_the_cell": {"Al": 4, "O": 66, "Si": 4, "Zr": 26}, "density_g_per_cm3": 4.88, "youngs_modulus_gpa": 131.858, "mean_coordination": 5.853, "mean_bond_length_angstrom": 2.072, "formation_energy_ev_per_atom": -3.507, "static_dielectric_constant": 19.623, "refractive_index": 2.062, "tauc_gap_ev": 5.408, "bulk_modulus_gpa": 120.7, "shear_modulus_gpa": 50.025, "electronic_dielectric_constant": 4.122, "hse06_gap_between_levels_at_gamma_ev": 5.166, "failures": [], "structure_from_the_learned_potential": {"cubic_cell_side_angstrom": 10.749, "positions_angstrom": {"Al": [[10.115, 8.56, 4.013], [8.144, 3.407, 9.342], [4.032, 1.371, 4.389], [8.806, 10.699, 2.945]], "O": [[5.666, 2.979, 0.905], [6.496, 1.087, 10.212], [8.678, 10.028, 7.005], [5.291, 4.764, 2.784], [0.029, 1.159, 0.869], [3.815, 0.597, 8.942], [2.533, 1.456, 5.351], [4.393, 10.666, 6.542], [0.57, 7.422, 8.222], [1.884, 8.314, 2.664], [1.625, 5.764, 10.343], [10.035, 9.568, 2.405], [0.485, 9.486, 5.118], [10.31, 5.375, 1.011], [1.874, 5.643, 3.465], [3.384, 6.363, 1.496], [8.15, 5.637, 4.204], [3.501, 4.04, 10.15], [3.007, 8.525, 5.567], [0.279, 7.894, 0.299], [10.335, 6.968, 3.13], [1.917, 10.232, 0.516], [8.637, 2.675, 0.118], [10.245, 4.083, 3.67], [5.143, 9.217, 0.787], [1.336, 4.063, 8.359], [3.8, 1.269, 0.5], [9.358, 4.645, 9.044], [8.252, 4.184, 2.081], [9.901, 4.981, 6.393], [6.592, 2.476, 3.163], [6.447, 5.787, 7.16], [1.771, 9.667, 7.582], [4.014, 2.949, 7.707], [5.791, 6.656, 10.01], [1.279, 3.804, 5.604], [4.161, 10.389, 3.97], [6.579, 10.51, 5.436], [5.324, 2.05, 5.482], [6.523, 1.175, 7.709], [1.546, 0.642, 3.172], [0.838, 1.613, 7.491], [7.193, 10.583, 2.253], [3.475, 5.891, 8.208], [7.537, 3.808, 5.955], [10.068, 9.934, 9.06], [9.756, 2.269, 5.421], [8.874, 2.117, 8.33], [4.314, 4.752, 5.537], [1.881, 6.277, 6.159], [6.94, 9.261, 9.261], [7.388, 7.741, 2.376], [9.093, 1.712, 2.825], [8.445, 7.178, 0.133], [3.944, 2.45, 3.003], [8.617, 7.209, 8.076], [4.834, 8.107, 7.309], [9.849, 7.485, 5.57], [8.706, 9.672, 4.403], [6.42, 3.62, 8.909], [1.219, 3.01, 2.508], [4.903, 7.445, 3.993], [3.254, 8.129, 9.598], [8.533, 10.484, 0.222], [7.102, 8.113, 5.935], [1.115, 3.14, 0.04]], "Si": [[7.844, 9.533, 5.74], [1.873, 4.213, 9.893], [5.732, 0.791, 6.419], [5.29, 3.204, 2.476]], "Zr": [[0.341, 5.71, 4.846], [2.199, 9.642, 3.991], [0.755, 2.287, 4.345], [7.095, 8.923, 0.831], [4.853, 2.304, 9.709], [8.099, 0.181, 8.963], [8.607, 6.195, 2.135], [3.712, 9.977, 10.474], [5.796, 3.877, 6.875], [10.304, 3.124, 7.32], [10.17, 3.313, 1.448], [6.516, 7.497, 8.391], [10.605, 9.929, 0.36], [10.563, 8.97, 7.267], [7.3, 1.657, 1.245], [4.977, 8.853, 5.349], [9.955, 6.542, 9.669], [2.575, 0.756, 7.333], [8.225, 6.094, 6.169], [1.983, 1.501, 1.351], [3.912, 5.858, 3.621], [8.331, 3.447, 4.109], [2.743, 4.525, 6.845], [3.881, 6.271, 10.285], [1.284, 6.669, 1.628], [2.748, 7.718, 7.507]]}}, "structure_relaxed_by_dft": {"cubic_cell_side_angstrom": 10.748, "positions_angstrom": {"Al": [[10.122, 8.561, 4.005], [8.14, 3.411, 9.343], [4.032, 1.377, 4.383], [8.806, 10.693, 2.947]], "O": [[5.668, 2.975, 0.907], [6.485, 1.076, 10.209], [8.671, 10.024, 6.998], [5.31, 4.767, 2.796], [0.023, 1.159, 0.862], [3.809, 0.613, 8.936], [2.531, 1.449, 5.345], [4.393, 10.663, 6.545], [0.573, 7.421, 8.223], [1.876, 8.3, 2.693], [1.615, 5.767, 10.34], [10.036, 9.568, 2.4], [0.483, 9.499, 5.112], [10.302, 5.376, 1.013], [1.867, 5.622, 3.459], [3.377, 6.354, 1.497], [8.183, 5.631, 4.211], [3.501, 4.046, 10.152], [3.009, 8.525, 5.57], [0.283, 7.895, 0.295], [10.33, 6.971, 3.13], [1.916, 10.226, 0.518], [8.633, 2.688, 0.12], [10.246, 4.072, 3.664], [5.14, 9.195, 0.791], [1.334, 4.067, 8.359], [3.803, 1.258, 0.503], [9.354, 4.64, 9.026], [8.247, 4.175, 2.09], [9.906, 4.977, 6.389], [6.603, 2.463, 3.169], [6.452, 5.794, 7.17], [1.768, 9.666, 7.57], [4.006, 2.965, 7.706], [5.795, 6.661, 10.018], [1.278, 3.796, 5.604], [4.162, 10.395, 3.97], [6.577, 10.51, 5.423], [5.316, 2.056, 5.485], [6.532, 1.16, 7.703], [1.545, 0.641, 3.167], [0.835, 1.619, 7.498], [7.197, 10.575, 2.251], [3.476, 5.887, 8.207], [7.531, 3.814, 5.958], [10.058, 9.924, 9.053], [9.745, 2.271, 5.424], [8.873, 2.113, 8.342], [4.312, 4.756, 5.532], [1.872, 6.279, 6.155], [6.935, 9.26, 9.272], [7.382, 7.739, 2.393], [9.104, 1.702, 2.826], [8.454, 7.193, 0.135], [3.953, 2.459, 3.004], [8.62, 7.212, 8.072], [4.838, 8.105, 7.308], [9.855, 7.491, 5.571], [8.706, 9.662, 4.394], [6.421, 3.605, 8.904], [1.226, 3.007, 2.512], [4.892, 7.461, 3.98], [3.253, 8.13, 9.594], [8.533, 10.497, 0.225], [7.103, 8.107, 5.933], [1.117, 3.137, 0.044]], "Si": [[7.84, 9.532, 5.73], [1.871, 4.216, 9.895], [5.733, 0.791, 6.413], [5.305, 3.206, 2.482]], "Zr": [[0.342, 5.703, 4.838], [2.202, 9.646, 4.001], [0.75, 2.28, 4.341], [7.093, 8.913, 0.839], [4.849, 2.316, 9.71], [8.095, 0.179, 8.951], [8.595, 6.188, 2.144], [3.72, 9.98, 10.472], [5.786, 3.893, 6.868], [10.301, 3.134, 7.334], [10.171, 3.311, 1.453], [6.513, 7.503, 8.393], [10.598, 9.927, 0.354], [10.557, 8.97, 7.261], [7.301, 1.641, 1.23], [4.985, 8.851, 5.348], [9.963, 6.547, 9.669], [2.575, 0.758, 7.328], [8.233, 6.096, 6.176], [1.975, 1.501, 1.339], [3.905, 5.868, 3.598], [8.329, 3.435, 4.116], [2.738, 4.521, 6.838], [3.884, 6.278, 10.281], [1.274, 6.665, 1.627], [2.74, 7.716, 7.504]]}}, "run_times": ["melt and quench on the learned potential PET-MAD-S 1.6 (with VASP's single points, to correct its pressure), 6 runs (98 to 103 atoms): 6,033 to 8,290 s each on 4 vCPUs (AMD EPYC).", "r²SCAN+rVV10 relaxation in VASP, 6 runs (98 to 103 atoms): 272 to 501 s each on 16 vCPUs (AMD EPYC, Intel Xeon).", "r²SCAN response to a field in VASP, 4 runs (100 to 103 atoms): 1,033 to 2,156 s each on 16 vCPUs (AMD EPYC, Intel Xeon).", "r²SCAN+rVV10 force constants in VASP, 4 runs (100 to 103 atoms): 447 to 573 s each on 16 vCPUs (AMD EPYC, Intel Xeon).", "r²SCAN+rVV10 elastic constants in VASP, 6 runs (98 to 103 atoms): 648 to 1,233 s each on 16 vCPUs (AMD EPYC).", "HSE06 levels in VASP, 4 runs (100 to 103 atoms): 281 to 313 s each on 16 vCPUs (AMD EPYC).", "r²SCAN optical spectrum in VASP, 4 runs (100 to 103 atoms): 569 to 987 s each on 16 vCPUs (AMD EPYC, Intel Xeon)."]}